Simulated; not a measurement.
{"formula": "CsNaCeSe3", "space_group": "P2_1/m", "property": "refractive index and optical absorption", "method": {"name": "r²SCAN+rVV10 by independent particles, moved to HSE06's gap, without excitons, local fields, phonons or spin–orbit coupling", "program": "dft", "known_error": "In our tests on 54 crystals with direct gaps over 1.2 eV, it missed the refractive index measured below the gap by 3% on average, while Abbe numbers were about a quarter too high, and absorption near the edge was often only half the measured."}, "notes": ["r²SCAN+rVV10 misplaces the f levels of Ce, so the transitions from or to them are unreliable.", "The onsets share the error of HSE06's gap. In our three tests on gaps that end in an empty f level, HSE06 without spin–orbit coupling lay 0 to 1.1 eV above the measured optical gap.", "The remaining notes are on the crystal's structure and ground state.", "r²SCAN leaves the 4f electron of trivalent Ce at the Fermi level, which can make an insulator a metal. A partly filled 4f shell has several states in r²SCAN, and a calculation can end in one that is up to 0.1 eV per atom above the lowest."], "caution": "Some of these results are doubtful; see the notes after them.", "structure": {"cell": {"a": 9.177, "b": 4.436, "c": 10.295, "beta": 107.66}, "sites": [["Cs", "2e", 0.2362, 0.25, 0.269], ["Na", "2e", 0.0709, 0.25, 0.6027], ["Ce", "2e", 0.6825, 0.25, 0.1444], ["Se", "2e", 0.1277, 0.25, 0.8835], ["Se", "2e", 0.5251, 0.25, 0.857], ["Se", "2e", 0.7609, 0.25, 0.4284]], "relaxed_in": "r²SCAN+rVV10", "starting_structure": "a calculated one from the Alexandria database"}, "values": {"refractive_index_at_long_wavelengths": 2.32, "electronic_permittivity": 5.39, "refractive_index_at_589_nm": 2.91, "refractive_index_at_589_nm_by_polarisation": {"at 25° from a": 2.47, "at 43° from c": 3.03, "along b": 3.19}, "birefringence_at_long_wavelengths": 0.239, "birefringence_at_589_nm": 0.716, "abbe_number": null, "onset_of_direct_absorption_at_1_per_μm_eV": 2.12, "onset_above_band_gap_eV": 0.26, "onset_of_direct_absorption_at_10_per_μm_eV": 2.24, "direct_absorption_at_589_nm_per_μm": 0.63, "efficiency_of_an_ideal_solar_cell_0.5_μm_thick_by_direct_absorption_percent": 18.0}, "ground_state": {"method": "r²SCAN+rVV10", "program": "dft", "energy_above_hull_meV_per_atom": 90, "magnetic_order": "none"}, "notes_on_the_results": {"notes": ["Every transition is moved up by 0.91 eV, which makes the least direct gap 2.00 eV, as in HSE06. The band gap in HSE06 is 1.87 eV, and without phonons nothing is absorbed between the two.", "The transition across r²SCAN+rVV10's least direct gap, at Γ, is forbidden or nearly so: its Kane energy 2|p|²/m is under 0.01 eV. The first transition at that point whose mean Kane energy is 1 eV or more lies 2.55 eV higher.", "Some polarisation reaches 1 per μm at 2.10 eV, and at 2.21 eV all of them do, a spread of 0.11 eV. The first polarisation lies along b and the last at 31° from a, 90° apart.", "Up to 9 eV, the mean ε₂, smoothed by 0.1 eV, has peaks of 4.8 at 2.7 eV, 4.3 at 5.0 eV and 5.7 at 7.4 eV.", "Light of 589 nm lies above the direct gap, so the index there is the real part of a complex one, which we haven't tested and which can change fast with the wavelength. The mean index rises by 0.1343 from 656 to 486 nm, for an Abbe number of 14.4, which doesn't count, since the crystal absorbs at or near those wavelengths.", "Sunlight (AM1.5G) offers 17.8 mA/cm² above the band gap of 1.87 eV, of which a film 500 nm thick on a mirror, with no reflection at its front, absorbs 12.6 by direct transitions. With only the radiative loss of a perfect absorber with that gap, a film's efficiency would be 18.0%.", "Spin–orbit coupling, which is left out, narrows the least direct gap by 0.21 eV, and may move the onsets by as much. The absorption at 589 nm could then be much stronger.", "The remaining notes are on the crystal's structure and ground state.", "At its size, the gap in r²SCAN+rVV10 is typically 20 to 40% too narrow, by our tests, and can be under half the real one.", "Its Ce comes out tetravalent, with no moment, which is doubtful in a compound without N, O, F or Cl: in our tests Ce was trivalent in all 30 such compounds that had a gap and a measured structure, though most of their formulas ask for that. So the real crystal, if it exists, may have moments on Ce, and then a narrower gap or none, whatever the method's usual error."]}, "run_times": {"this_property": ["HSE06 single point with band energies (12 atoms, 48 k-points, bands at 4 k-points): 3.2 min on 32 vCPUs (Intel Xeon).", "r²SCAN+rVV10 single point with independent-particle optics (12 atoms, 48 k-points, 171 bands, k·p interpolation between the k-points): 2.4 min on 4 vCPUs (Intel Xeon).", "r²SCAN+rVV10 single point with independent-particle optics (12 atoms, 48 k-points, 1 k-point for the optics, 45 empty bands): 2.0 min on 4 vCPUs (Intel Xeon).", "Together these used 2.0 vCPU-hours."]}}